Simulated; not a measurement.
{"subject": "Diffusion of one H adatom on bare cubic TaN(100), distorted", "series": ["Adatoms on bare cubic TaN(100), distorted, in which the adatom changes", "H adatoms on bare faces of compounds and semiconductors, in which the substrate changes"], "substrate": "The cell has Ta₄₈N₄₈ and one adatom, in 12.41 × 12.41 Å at 90°, and is 20.4 Å high. The slab was cut from the bulk crystal, with 3 atomic layers. The lowest is held at the bulk's places. The best arrangements from annealing with the learned potential PET-MAD-S were at most 0.01 eV lower in DFT. Its lattice constants are r²SCAN+rVV10's. Real cubic TaN has vacancies. This perfect, thin slab distorts, which in r²SCAN+rVV10 lifts one top N in four and lowers the energy by about 0.17 eV for each top Ta. That pattern is this cell's, not a measured one, and another functional or an adsorbate can change it. The clean slab was relaxed in each semilocal method, also from one random shake, which found nothing lower by over 0.02 eV.", "method": {"rev-vdW-DF2": "Plane-wave PAW in the DFT code, with a cutoff of 510 eV (the middle of a smooth one), 3 × 3 k-points centred on Γ, Gaussian smearing of 0.15 eV extrapolated to zero, and a dipole correction. Sites and saddles were run without spin, unless a test of each found a lower magnetic state. Each site and saddle is converged to 0.03 eV/Å on DFT's own forces, and each saddle's DFT curvature along its path is negative or nearly zero, unless a doubt says otherwise. Forces had an SCF tolerance of 1e-6 eV an atom, which is looser than the default. Each energy had the default, and the program's search for lower electronic states. In a magnetic slab that search keeps the order of the slab's moments.", "r²SCAN+rVV10": "Converged in the same way in the same cell, with a cutoff of 510 eV. Its points began at rev-vdW-DF2's, and it had no search of its own for other sites or paths.", "RPBE": "Converged in the same way in the same cell, with a cutoff of 510 eV. Its points began at rev-vdW-DF2's, and it had no search of its own for other sites or paths.", "search": "The learned potential PET-MAD-S v1.6.0 and then PET-OMat-S v1.0.0, corrected to this case's 67 rev-vdW-DF2 points, proposed the structures. From 21 unlike places it found 7 sites and traced 12 paths between sites. Exchange with the surface's atoms isn't covered. Every energy here is DFT's, but which sites a saddle joins, and the stability of each point in other directions, rest on that corrected potential.", "left_out": "The energies have no zero-point or thermal part, and no spin–orbit coupling. The cell is neutral, and the surface has no defects but those named."}, "known_errors": ["Against 87 measured barriers on flat faces, mostly of metals, r²SCAN+rVV10's median error is 26% (0.08 eV), more often too high than too low, which misses our mark of 20%. Between cases that share an adatom or a substrate and differ by over 0.1 eV, it has the right order in 169 of 186 pairs, with a mean error of 47% of the mean difference. The measurements have errors too, and those of different laboratories sometimes differ severalfold. Only 9 of them aren't on metals (Ge(001), Si(001), TiO2(110), graphene), and there the median error is 31% (0.09 eV), or 26% in PBEsol.", "Against 26 measured adsorption energies of metal atoms, nearly all on metals, r²SCAN+rVV10's median error is 26% (0.53 eV; always guessing the measured median gives 15%), and it binds too strongly in 21. That misses our mark of 10%.", "A harder search from other starts, begun on another potential, was made for 19 random cases of this sort (4 slower ones, on the less symmetric faces above all, had not ended, and may do worse). It changed 1 of 18 barriers by over 0.03 eV (+0.12 eV), and 3 more had a value in only one of the searches. Rearranged structures are only met by chance, and it met one over 0.1 eV below the usual search's lowest in 4 of those cases. In one its lowest site was 0.1 eV (3%) lower.", "Thicker or wider slabs of this sort weren't tried with an adatom."], "meanings": "An adsorption energy is from the clean slab and the free atom, and is negative where the atom binds. A barrier for hopping is the highest saddle on the lowest route that was found from the adatom's lowest site to a copy of it, less that site's energy. A structure counts as rearranged, and not as a site, if an atom of the slab has left its place, or if the adatom lies over 2 Å below where it would touch the slab from above (by covalent radii).", "doubts": ["Some of these results are doubtful; see the notes after them."], "energies_eV": {"barrier for hopping, in the easiest direction": {"rev-vdW-DF2": 0.669, "r²SCAN+rVV10": 0.716, "RPBE": 0.746}, "barrier for hopping, in any other direction": {"rev-vdW-DF2": 0.734, "r²SCAN+rVV10": 0.773, "RPBE": 0.818}, "adsorption energy": {"rev-vdW-DF2": -2.882, "r²SCAN+rVV10": -2.908, "RPBE": -2.653}}, "agreement_between_methods": ["The barrier for hopping spans 0.077 eV among these 3 methods, or 11% of their mean size.", "The adsorption energy spans 0.255 eV among these 3 methods, or 9% of their mean size.", "They agree on the sign of each energy that more than one of them gives."], "rates_per_second": {"about": "At 25, 100, 250 and 400 °C, for crossing one copy of that saddle from the site that its barrier counts from, by transition-state theory with no tunnelling or recrossing. Every method takes rev-vdW-DF2's prefactors, which treat the adatom alone, on a held slab, as a quantum harmonic oscillator. The prefactors haven't been checked against measurements, and an error of 0.1 eV in a barrier changes a rate 49-fold at 25 °C and 5.6-fold at 400 °C.", "hopping, in the easiest direction": {"prefactor": "5.2e13, 3.9e13, 2.9e13, 2.5e13 (from vibrations of 17.9, 18.2 and 51.6 THz at the site, and 27.0 and 33.0 THz across the saddle)", "rev-vdW-DF2": "2.6e2, 3.6e4, 1.0e7, 2.4e8", "r²SCAN+rVV10": "4.1e1, 8.4e3, 3.6e6, 1.1e8", "RPBE": "1.3e1, 3.3e3, 1.9e6, 6.4e7", "fastest_over_slowest": "20, 11, 5.5, 3.8"}, "hopping, in any other direction": {"prefactor": "4.5e13, 3.5e13, 2.6e13, 2.3e13 (from vibrations of 17.9, 18.2 and 51.6 THz at the site, and 27.6 and 34.3 THz across the saddle)", "rev-vdW-DF2": "1.8e1, 4.2e3, 2.2e6, 7.3e7", "r²SCAN+rVV10": "3.9e0, 1.3e3, 9.4e5, 3.7e7", "RPBE": "6.7e-1, 3.1e2, 3.5e5, 1.7e7", "fastest_over_slowest": "26, 14, 6.4, 4.3"}}, "routes_in_rev-vdW-DF2": {"barrier for hopping, in the easiest direction": "On the corrected potential the route has 4 moves, of 3.0, 2.8, 3.0 and 2.8 Å, and advances by (0.0, 6.2) Å.", "barrier for hopping, in any other direction": "On the corrected potential the route has 4 moves, of 3.0, 3.2, 3.0 and 3.2 Å, and advances by (-12.4, 0.0) Å."}, "sites_and_saddles_in_rev-vdW-DF2": {"lowest site": {"nearest_neighbours_A": "1 Ta at 1.79", "height_over_the_clean_slab's_outermost_atom_A": 1.45, "most_displaced_atom_of_the_slab": "Ta, by 0.17 Å", "adatom's_Bader_charge_e": -0.45, "adatom's_Hirshfeld_moment_muB": 0.0, "change_in_the_work_function_eV": 0.18, "atoms_around_the_adatom_A": "H 0.00 0.00 0.00; Ta -0.09 -0.10 -1.79; N -1.67 1.43 -1.61; N 1.52 1.45 -1.82; N -1.57 -1.70 -1.57; N 1.51 -1.69 -1.78; Ta -0.13 2.96 -1.96; Ta -3.09 -0.19 -1.95; Ta 3.14 -0.19 -1.95; Ta -0.13 -3.29 -1.95; N -0.07 -0.28 -4.14"}, "saddle of the hop in the easiest direction": {"energy_over_the_lowest_site_eV": 0.669, "nearest_neighbours_A": "2 Ta at 2.08", "height_over_the_clean_slab's_outermost_atom_A": 1.11, "most_displaced_atom_of_the_slab": "Ta, by 0.23 Å", "adatom's_Bader_charge_e": -0.46, "adatom's_Hirshfeld_moment_muB": 0.0, "change_in_the_work_function_eV": 0.11, "adatom's_rough_share_of_the_motion_along_the_path": 0.77, "atoms_around_the_adatom_A": "H 0.00 0.00 0.00; Ta 1.42 -0.02 -1.52; Ta -1.42 0.02 -1.52; N -0.01 -1.73 -1.53; N 0.01 1.73 -1.53; N -3.03 -1.56 -1.21; N 3.03 1.56 -1.21; N 3.09 -1.53 -1.24; N -3.09 1.53 -1.24; Ta -1.65 3.13 -1.60; Ta 1.65 -3.13 -1.60; Ta -1.66 -3.17 -1.61; Ta 1.66 3.17 -1.61; Ta 0.15 -1.51 -3.70; Ta -0.15 1.51 -3.70; N 1.60 0.18 -3.74; N -1.60 -0.18 -3.74"}, "saddle of the hop in another direction": {"energy_over_the_lowest_site_eV": 0.734, "nearest_neighbours_A": "1 Ta at 2.04, 1 Ta at 2.08", "height_over_the_clean_slab's_outermost_atom_A": 1.19, "most_displaced_atom_of_the_slab": "N, by 0.34 Å", "adatom's_Bader_charge_e": -0.45, "adatom's_Hirshfeld_moment_muB": 0.0, "change_in_the_work_function_eV": 0.11, "adatom's_rough_share_of_the_motion_along_the_path": 0.8, "atoms_around_the_adatom_A": "H 0.00 0.00 0.00; Ta -1.31 -0.04 -1.56; Ta 1.37 0.01 -1.57; N 0.09 -1.72 -1.47; N -0.01 1.71 -1.50; N -3.04 -1.55 -1.54; N -3.06 1.57 -1.54; N 3.10 1.56 -1.52; N 3.15 -1.55 -1.55; Ta -1.49 -3.12 -1.70; Ta 1.54 3.17 -1.70; Ta -1.47 3.25 -1.70; Ta 1.59 -3.23 -1.71; Ta -0.09 -1.50 -3.70; Ta 0.18 1.53 -3.73; N -1.55 0.19 -3.81; N 1.63 -0.18 -3.81"}}, "clean_surface": {"work_function_eV": {"rev-vdW-DF2": 3.69, "r²SCAN+rVV10": 3.33, "RPBE": 3.24}, "top_layer's_d_band_centre_from_the_Fermi_level_eV": {"rev-vdW-DF2": {"Ta": 0.46}}, "largest_Hirshfeld_moment_of_an_atom_muB": {"rev-vdW-DF2": 0.0, "r²SCAN+rVV10": 0.34, "RPBE": 0.0}}, "free_atom": {"moment_muB": {"rev-vdW-DF2": 1.0, "r²SCAN+rVV10": 1.0, "RPBE": 1.0}}, "notes_on_the_results": {"doubts": ["For the saddle of the hop in another direction, the program warned in r²SCAN+rVV10 that it couldn't confirm the electronic state as the lowest.", "The clean slab is magnetic in r²SCAN+rVV10 (up to 0.34 μB on an atom), but not in rev-vdW-DF2 and RPBE. That magnetism may be an error of the functional, which its values then carry."]}, "run_times": ["r²SCAN+rVV10 relaxation of a clean slab (96 atoms): 7,028 s on 16 vCPUs (AMD EPYC).", "rev-vdW-DF2 relaxation of a clean slab, 2 runs (96 atoms): 578 to 790 s each on 16 vCPUs (AMD EPYC).", "search for sites and paths on the learned potential PET-MAD-S v1.6.0 (97 atoms): 363 s on 8 vCPUs (AMD EPYC).", "rev-vdW-DF2 single points that steer the search in the DFT code, 9 runs (97 atoms): 243 to 884 s each on 16 vCPUs (AMD EPYC, Intel Xeon, Intel Xeon 6975P-C).", "search for sites and paths on the learned potential PET-OMat-S v1.0.0, corrected to the DFT points so far, 4 runs (97 atoms): 336 to 1,089 s each on 8 vCPUs (AMD EPYC, Intel Xeon).", "search for sites and paths on the learned potential PET-OMat-S v1.0.0, corrected to the DFT points so far (97 atoms): 383 s on 16 vCPUs (Intel Xeon).", "rev-vdW-DF2 points that settle a minimum, and its search for lower states, in the DFT code, 2 runs (97 atoms): 960 to 1,708 s each on 16 vCPUs (AMD EPYC, Intel Xeon).", "rev-vdW-DF2 points that settle a saddle, and its search for lower states, in the DFT code, 5 runs (97 atoms): 1,307 to 3,245 s each on 16 vCPUs (AMD EPYC, AMD EPYC 9755, Intel Xeon, Intel Xeon Platinum 8488C).", "rev-vdW-DF2 single point of a clean slab, with the search for lower states, in the DFT code (96 atoms): 542 s on 16 vCPUs (AMD EPYC).", "rev-vdW-DF2 states of a free atom in the DFT code (1 atoms): 23 s on 8 vCPUs (AMD EPYC).", "rev-vdW-DF2 single points for the adatom's vibrations in the DFT code, 3 runs (97 atoms): 414 to 821 s each on 16 vCPUs (AMD EPYC, AMD EPYC 9755, Intel Xeon).", "r²SCAN+rVV10 single point of a clean slab, with the search for lower states, in the DFT code (96 atoms): 1,114 s on 32 vCPUs (AMD EPYC).", "r²SCAN+rVV10 states of a free atom in the DFT code (1 atoms): 43 s on 8 vCPUs (AMD EPYC).", "r²SCAN+rVV10 points that settle a minimum, and its search for lower states, in the DFT code, 2 runs (97 atoms): 3,338 to 3,503 s each on 32 vCPUs (AMD EPYC).", "r²SCAN+rVV10 points that settle a saddle, and its search for lower states, in the DFT code, 3 runs (97 atoms): 2,839 to 22,392 s each on 32 vCPUs (AMD EPYC, Intel Xeon).", "RPBE relaxation of a clean slab, 2 runs (96 atoms): 728 to 980 s each on 16 vCPUs (AMD EPYC).", "RPBE single point of a clean slab, with the search for lower states, in the DFT code (96 atoms): 894 s on 16 vCPUs (AMD EPYC).", "RPBE states of a free atom in the DFT code (1 atoms): 10 s on 8 vCPUs (AMD EPYC).", "RPBE points that settle a minimum, and its search for lower states, in the DFT code, 2 runs (97 atoms): 3,378 to 8,421 s each on 16 vCPUs (AMD EPYC, Intel Xeon).", "RPBE points that settle a saddle, and its search for lower states, in the DFT code, 3 runs (97 atoms): 2,571 to 5,154 s each on 16 vCPUs (Intel Xeon, Intel Xeon 6975P-C)."]}